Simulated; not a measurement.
{"formula": "Ag6AlSb", "space_group": "P4/mmm", "property": "optical response and colour of a metal", "method": {"name": "r²SCAN", "program": "dft", "known_error": "In our tests on 21 metals, its reflectance near 633 nm missed the measured one by 4 percentage points in the median, but by 19 to 28 in copper, TiN and AuAl₂, and in an earlier test by 38 in VN."}, "notes": ["The spectrum is that of independent particles, without local fields or spin–orbit coupling. The free electrons' damping isn't calculated, but taken as 0.1 eV. The transitions between bands are smeared by 0.1 eV, and their lifetimes, which would smooth peaks and dips, are left out.", "A reflectance is a flat surface's at normal incidence, and the colour is that of its mirror reflection in daylight. They and ε are means over polarisations. The film is free-standing and has that mean ε, and the sunlight is AM1.5G. The sphere is far smaller than the wavelength, and a value for a range is a mean over photon energy. The dip is the lowest clear local minimum from 390 to 750 nm, and its place is only rough.", "r²SCAN puts the filled d bands of Ag too high, so any transitions from them begin too low, in a true metal by some tenths of an eV.", "The lowest plasmon is taken as the first energy at which ε₁ rises through zero with an ε₂ under 2, or under 5 if that zero is sharp."], "values": {"unscreened_plasma_energy_of_free_electrons_eV": 6.22, "least_unscreened_plasma_energy_over_polarisations_eV": 5.2, "polarisation_of_plasmon_and_onset": "across c", "lowest_plasmon_eV": null, "interband_onset_eV": null, "reflectance_percent": {"450 nm": 59, "550 nm": 64, "633 nm": 71, "650 nm": 73}, "permittivity_at_633_nm": {"ε1": -13, "ε2": 12}, "dip_in_reflectance": {"wavelength_nm": 500, "reflectance_percent": 57}, "interband_ε2": {"0.5 eV": 110, "0.75 eV": 62, "1 eV": 45, "1.25 eV": 22, "1.5 eV": 18, "2 eV": 11, "3 eV": 11, "5 eV": 5.0}, "plasmonic_quality_−ε1/ε2_at_633_nm": 1.1, "colour_CIELAB": {"L*": 84, "a*": 5, "b*": 4, "C*": 6}, "sunlight_absorbed_by_an_opaque_piece_percent": 26, "daylight_through_a_10_nm_film_percent": 32, "width_of_hyperbolic_range_eV": 0.0, "absorption_of_a_small_sphere_in_water_um2_per_um3": {"400 to 700 nm": 19, "700 to 1350 nm": 3.1}, "mean_interband_ε2_from_800_to_2500_nm": 46}, "structure": {"cell": {"a": 4.131, "c": 8.447}, "sites": [["Ag", "1a", 0, 0, 0], ["Ag", "1b", 0, 0, 0.5], ["Ag", "4i", 0, 0.5, 0.2332], ["Al", "1c", 0.5, 0.5, 0], ["Sb", "1d", 0.5, 0.5, 0.5]], "relaxed_in": "r²SCAN", "starting_structure": "a calculated one from the Alexandria database"}, "ground_state": {"method": "r²SCAN", "program": "dft", "energy_above_hull_meV_per_atom": 84, "magnetic_order": "none"}, "notes_on_the_results": {"notes": ["The free electrons' plasma energy is 6.22 eV (6.7 across c and 5.2 along c). The plasmon is given for light polarised across c, where the crystal conducts best. That polarisation's ε₁ first rises through zero at 8.89 eV, but with an ε₂ of 2.2 that is too damped to count as a plasmon. With such a loss a zero counts only if its width is under a fifth of its energy, and this one's width is more than that energy. That polarisation has no plasmon up to 22 eV.", "Up to 8 eV, the mean ε₂ of the transitions between bands has a local peak of 5.4 at 4.8 eV. For light polarised across c, the ε₂ of the transitions between bands is already over 1 at 0.3 eV, the lowest energy that is looked at, so no onset is given.", "At 633 nm, depending on the polarisation, it reflects 68% across c and 78% along c, a contrast of 10 points.", "Between 0.5 and 5 eV, a small sphere of it in water absorbs with its most prominent peak at 4.00 eV, where its cross-section for each volume is 101 μm² per μm³ and ε is −2.4 + 3.2i for the polarisation that absorbs most. The sphere's plasmon needs ε₁ near −3.5 and a small ε₂.", "From 4.53 eV to 4.77 eV, ε₁ is negative for one polarisation and positive for another. But to count as hyperbolic it has to be larger in size than ε₂ in both, and no such range is 0.05 eV wide. Within that stretch it comes nearest at 4.72 eV, where ε is −1.4 + 4.7i across c and 0.07 + 5.8i along c."]}, "run_times": {"this_property": ["r²SCAN single point with independent-particle optics (8 atoms, 432 k-points, 111 bands, k·p interpolation between the k-points): 78 s on 4 vCPUs (AMD EPYC)."]}}